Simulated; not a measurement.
{"formula": "SrPd3B", "space_group": "Pm-3m", "property": "optical response and colour of a metal", "method": {"name": "r²SCAN", "program": "dft", "known_error": "In our tests on 21 metals, its reflectance near 633 nm missed the measured one by 4 percentage points in the median, but by 19 to 28 in copper, TiN and AuAl₂, and in an earlier test by 38 in VN."}, "notes": ["The spectrum is that of independent particles, without local fields or spin–orbit coupling. The free electrons' damping isn't calculated, but taken as 0.1 eV. The transitions between bands are smeared by 0.1 eV, and their lifetimes, which would smooth peaks and dips, are left out.", "A reflectance is a flat surface's at normal incidence, and the colour is that of its mirror reflection in daylight. They and ε are means over polarisations. The film is free-standing and has that mean ε, and the sunlight is AM1.5G. The sphere is far smaller than the wavelength, and a value for a range is a mean over photon energy. The dip is the lowest clear local minimum from 390 to 750 nm, and its place is only rough.", "The lowest plasmon is taken as the first energy at which ε₁ rises through zero with an ε₂ under 2, or under 5 if that zero is sharp. The strongest peak of energy loss can lie far higher. Over 8 eV ε₁ often grazes zero, so the plasmon can be many eV wide, and another zero could have counted. Its energy hasn't been tested against measurement."], "structure": {"cell": {"a": 4.359}, "sites": [["Sr", "1a", 0, 0, 0], ["Pd", "3c", 0, 0.5, 0.5], ["B", "1b", 0.5, 0.5, 0.5]], "relaxed_in": "r²SCAN", "starting_structure": "a calculated one from the Alexandria database"}, "values": {"unscreened_plasma_energy_of_free_electrons_eV": 3.85, "lowest_plasmon_eV": 12.75, "interband_onset_eV": null, "reflectance_percent": {"450 nm": 45, "550 nm": 59, "633 nm": 52, "650 nm": 51}, "permittivity_at_633_nm": {"ε1": 3.6, "ε2": 21}, "dip_in_reflectance": {"wavelength_nm": 400, "reflectance_percent": 31}, "interband_ε2": {"0.5 eV": 41, "0.75 eV": 26, "1 eV": 18, "1.25 eV": 14, "1.5 eV": 12, "2 eV": 22, "3 eV": 5.9, "5 eV": 3.7}, "colour_CIELAB": {"L*": 81, "a*": -10, "b*": 11, "C*": 15}, "sunlight_absorbed_by_an_opaque_piece_percent": 47, "daylight_through_a_10_nm_film_percent": 25, "absorption_of_a_small_sphere_in_water_um2_per_um3": {"400 to 700 nm": 24, "700 to 1350 nm": 8.3}, "mean_interband_ε2_from_800_to_2500_nm": 20}, "ground_state": {"method": "r²SCAN", "program": "dft", "energy_above_hull_meV_per_atom": 111, "magnetic_order": "none"}, "notes_on_the_results": {"notes": ["The mean ε₁ first rises through zero at 1.39 eV, but with an ε₂ of 13 that is too damped to count as a plasmon. The lowest zero that is sharp, or has little loss, is the plasmon at 12.75 eV.", "Up to 8 eV, the mean ε₂ of the transitions between bands has local peaks of 22 at 2.0 eV, 8.7 at 3.4 eV and 5.1 at 5.9 eV. It is already over 1 at 0.3 eV, the lowest energy that is looked at, so no onset is given. A clear window, in which it stays under 1 just above the plasmon, is looked for only where the plasmon lies under 5 eV.", "Between 0.5 and 5 eV, a small sphere of it in water absorbs with its most prominent peak at 4.44 eV, where its cross-section for each volume is 79 μm² per μm³ and ε is −0.88 + 4.5i. The sphere's plasmon needs ε₁ near −3.5 and a small ε₂."]}, "run_times": {"this_property": ["r²SCAN single point with independent-particle optics (5 atoms, 686 k-points, 81 bands, k·p interpolation between the k-points): 37 s on 4 vCPUs (Intel Xeon)."]}}